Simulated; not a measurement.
{"formula": "Cs3WF6", "space_group": "P4/mnc", "property": "band gap", "method": {"name": "HSE06, without phonons or spin–orbit coupling", "program": "dft", "known_error": "In our one test on a magnet of a 4d or 5d metal HSE06's gap was about 2 eV wider than the measured one, and in 44 magnetic insulators of 3d metals it missed by 0.7 eV on average."}, "notes": ["The least direct gap is taken within one spin.", "Excitations within a partly filled d shell can absorb light far below this gap.", "Spin–orbit coupling, which is left out, may change this gap.", "An atomic sphere holds only a third to three quarters of a 4d or 5d ion's spin.", "The remaining notes are on the crystal's structure and ground state.", "The gap in r²SCAN+U may be too narrow, but a U on Mo or W can also open a gap in a crystal that is really a metal.", "The magnetic orders were compared without spin–orbit coupling, which is strong on W, and can change which is lowest.", "r²SCAN+U can choose the wrong magnetic order, or give one to a crystal that really has none."], "caution": "The crystal's structure or ground state is in some doubt; see the notes after the results.", "values": {"band_gap_eV": 2.61, "gap_type": "indirect", "valence_top_at": "A", "conduction_bottom_at": "Γ", "least_direct_gap_eV": 2.65, "least_direct_gap_at": "Γ", "band_gap_with_spin_orbit_eV": null, "sizes_of_the_largest_moments_within_atomic_spheres_μB": {"W": 1.51}}, "structure": {"cell": {"a": 6.723, "c": 9.898}, "sites": [["Cs", "2a", 0, 0, 0], ["Cs", "4d", 0, 0.5, 0.25], ["W", "2b", 0, 0, 0.5], ["F", "4e", 0, 0, 0.289], ["F", "8h", 0.2225, 0.363, 0]], "relaxed_in": "r²SCAN+U (U = 3 eV on W)", "starting_structure": "a calculated one from the Alexandria database"}, "ground_state": {"method": "r²SCAN+U", "program": "dft", "energy_above_hull_meV_per_atom": 11, "band_gap_eV": 2.98, "band_gap_with_spin_orbit_eV": 2.88, "magnetic_order": "ferromagnetic", "kind_of_order_is_decided_in_this_method": false}, "notes_on_the_results": {"notes": ["Both edges belong to the majority spin.", "HSE06 with spin–orbit coupling isn't set up here for magnets. The change that the coupling makes in r²SCAN+U would leave a gap of 2.51 eV, but what it does to this partly filled shell there needn't hold in HSE06.", "The remaining notes are on the crystal's structure and ground state.", "The lowest calculated mixture of competing phases rests on the fitted energy of W, with which that metal's compounds are usually off by 0.1 eV for each of its atoms, and seldom by over 0.3. Alloys and other metal-rich compounds of W are left out in r²SCAN+U, and one of them might lower the mixture.", "The magnetic order is undecided, since the lowest states are too close to rank with confidence.", "The gap depends on the order: in r²SCAN+U and on the same k-points, another state, with opposed spins and no net moment, has a gap that is 0.11 eV wider."]}, "run_times": {"this_property": ["HSE06 single point with band energies (20 atoms, 3×3×3 k-mesh, bands at 6 k-points, spin-polarised): 69 s on 16 vCPUs (Intel Xeon).", "PBEsol+U single point (20 atoms, 8 k-points, spin-polarised): 19 s on 4 vCPUs (Intel Xeon).", "HSE06 single point (20 atoms, 3×3×3 k-mesh, spin-polarised): 49 s on 16 vCPUs (Intel Xeon).", "Together these used 33 vCPU-minutes."]}}